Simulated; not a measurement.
{"formula": "Ca2LaPaBi4", "space_group": "P2/m", "property": "refractive index and optical absorption", "method": {"name": "r²SCAN+rVV10 by independent particles, moved to HSE06's gap, without excitons, local fields, phonons or spin–orbit coupling", "program": "dft", "known_error": "In our test on PbTe, whose gap spin–orbit coupling nearly closes, this method falsely made it a solar cell of 28% efficiency."}, "notes": ["The onsets share the error of HSE06's gap. In our three tests on gaps that end in an empty f level, HSE06 without spin–orbit coupling lay 0 to 1.1 eV above the measured optical gap.", "The remaining notes are on the crystal's structure and ground state.", "Few compounds of Pa have been made, so a missing competing phase is likelier than usual.", "The ground state's two gaps alone don't show whether spin–orbit coupling has inverted the bands.", "Without spin–orbit coupling, the gap in r²SCAN+rVV10 of a compound of Pb, Bi or Po can be far wider than the real one, as it is in PbTe and Bi₂Te₃.", "With spin–orbit coupling a gap in r²SCAN+rVV10 is usually too narrow, unless the bands are inverted, so it needn't be nearer the real one than the gap without."], "caution": "Some of these results are doubtful; see the notes after them.", "values": {"refractive_index_at_long_wavelengths": 4.29, "electronic_permittivity": 18.4, "refractive_index_at_589_nm": 3.34, "refractive_index_at_589_nm_by_polarisation": {"nearly perpendicular to the ab plane": 3.25, "along b": 3.51, "at 4° from a": 3.29}, "birefringence_at_long_wavelengths": 0.309, "birefringence_at_589_nm": 0.263, "abbe_number": null, "onset_of_direct_absorption_at_1_per_μm_eV": 0.47, "onset_above_band_gap_eV": 0.03, "onset_of_direct_absorption_at_10_per_μm_eV": 1.03, "direct_absorption_at_589_nm_per_μm": 42, "efficiency_of_an_ideal_solar_cell_0.5_μm_thick_by_direct_absorption_percent": 11.1}, "structure": {"cell": {"a": 7.829, "b": 4.604, "c": 7.967, "beta": 109.65}, "sites": [["Ca", "1a", 0, 0, 0], ["Ca", "1f", 0, 0.5, 0.5], ["La", "1e", 0.5, 0.5, 0], ["Pa", "1g", 0.5, 0, 0.5], ["Bi", "2m", 0.2558, 0, 0.7373], ["Bi", "2n", 0.2613, 0.5, 0.2657]], "relaxed_in": "r²SCAN+rVV10", "starting_structure": "a calculated one from the Alexandria database"}, "ground_state": {"method": "r²SCAN+rVV10", "program": "dft", "energy_above_hull_meV_per_atom": 22, "magnetic_order": "none"}, "notes_on_the_results": {"notes": ["Spin–orbit coupling takes much of HSE06's gap, so this spectrum, which lacks it, may be far from the real one.", "Every transition is moved down by 0.04 eV, which makes the least direct gap 0.44 eV, as in HSE06. That is also its band gap.", "The transition across r²SCAN+rVV10's least direct gap, at Γ, is weak: its Kane energy 2|p|²/m is 0.43 eV, as a mean over polarisations. That is summed over the 2 transitions within about 0.03 eV of the lowest. The first transition at that point whose mean Kane energy is 1 eV or more lies 0.73 eV higher.", "Some polarisation reaches 1 per μm at 0.44 eV, and at 0.73 eV all of them do, a spread of 0.29 eV. The first polarisation lies at 55° from a and the last at 12° from a, 67° apart.", "Up to 7 eV, the mean ε₂, smoothed by 0.1 eV, has peaks of 20 at 1.4 eV and 13 at 4.5 eV.", "Light of 589 nm lies above the direct gap, so the index there is the real part of a complex one, which we haven't tested and which can change fast with the wavelength. The mean index doesn't rise from 656 nm to 486, where it is 3.48 and 2.53, so it has no Abbe number.", "Sunlight (AM1.5G) offers 66.8 mA/cm² above the band gap of 0.44 eV, of which a film 500 nm thick on a mirror, with no reflection at its front, absorbs 64.5. With only the radiative loss of a perfect absorber with that gap, a film's efficiency would be 11.1%.", "If p, d or f levels of Pa and Bi form a band edge, spin–orbit coupling mixes them, which can brighten a weak or forbidden transition, though not one that parity forbids, and can shrink the spread between polarisations. r²SCAN+rVV10 misplaces the f levels of La and Pa, so the transitions from or to them are unreliable.", "Spin–orbit coupling, which is left out, leaves little or no band gap, and may move the onsets too. A solar cell's efficiency could be far from this one."]}, "run_times": {"this_property": ["HSE06 single point with band energies (8 atoms, 54 k-points, bands at 8 k-points): 1.8 min on 16 vCPUs (AMD EPYC).", "r²SCAN+rVV10 single point with independent-particle optics (8 atoms, 120 k-points, 60-point k-mesh for the optics, 133 bands, k·p interpolation between the k-points): 85 s on 4 vCPUs (Intel Xeon).", "r²SCAN+rVV10 single point with independent-particle optics (8 atoms, 120 k-points, 1 k-point for the optics, 46 empty bands): 70 s on 4 vCPUs (Intel Xeon).", "Together these used 39 vCPU-minutes."]}}